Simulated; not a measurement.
{"formula": "C10H13N3O3", "space_group": "P2_1", "property": "orbital make-up of the electronic states", "method": {"name": "r²SCAN+rVV10, with Löwdin's projections of the states", "program": "our DFT code", "known_error": "In our tests on 61 crystals, our DFT code and VASP agreed within 0.05 eV on a centre and 1 point on a share nine times in ten, but another choice of orbitals often changes a share by 10 to 60% of itself, and typically moves a centre by 0.1 eV, or by 0.3 for an early metal's d and 0.7 for a metal's p."}, "notes": ["Our DFT code projects the states on free atoms' orbitals, made orthogonal by Löwdin's method, and our own script averages over energy, so counts and shares are approximate.", "A shell's centre is the mean energy of the middle 80% of its filled states, over all its element's atoms, and its marks are the means around their 10% and 90% points. Its count includes its share of the bonds, so a formally empty shell has one too.", "Energies are from the valence-band top, and states are counted down to −12 eV. A shell may have gaps between its marks, so its centre is a mean and needn't be a level. Weight in a distant band can pull a mark far out, and the centre too.", "The shares of the highest filled and the lowest empty state are means over any states that are degenerate with them. Those within 0.3 eV can differ, since a flatter band nearby can outweigh that state.", "The rest of the states lies in shells that aren't named, such as most elements' outer s, or in no orbital, as between the atoms."], "caution": "Some of these results are doubtful; see the notes after them.", "structure": {"cell": {"a": 4.757, "b": 12.32, "c": 8.478, "beta": 96.3}, "sites": [["C", "2a", 0.0435, 0, 0.1782], ["C", "2a", 0.0404, 0.056, 0.035], ["C", "2a", 0.0489, 0.1447, 0.7011], ["C", "2a", 0.1553, 0.2077, 0.5679], ["C", "2a", 0.224, 0.9118, 0.2127], ["C", "2a", 0.2131, 0.0229, 0.9238], ["C", "2a", 0.2677, 0.2998, 0.1264], ["C", "2a", 0.3882, 0.8758, 0.0998], ["C", "2a", 0.3787, 0.9262, 0.9491], ["C", "2a", 0.4204, 0.8895, 0.6655], ["H", "2a", 0.0884, 0.6278, 0.9857], ["H", "2a", -0.0155, 0.2134, 0.4717], ["H", "2a", 0.1281, 0.2959, 0.2201], ["H", "2a", 0.1397, 0.318, 0.0151], ["H", "2a", 0.2271, 0.8698, 0.3248], ["H", "2a", 0.2103, 0.2903, 0.6077], ["H", "2a", 0.2019, 0.9165, 0.6479], ["H", "2a", 0.3421, 0.1705, 0.5265], ["H", "2a", 0.3687, 0.2205, 0.1187], ["H", "2a", 0.4302, 0.8073, 0.6182], ["H", "2a", 0.452, 0.092, 0.7606], ["H", "2a", 0.513, 0.8032, 0.1238], ["H", "2a", 0.5494, 0.9429, 0.5996], ["O", "2a", 0.1212, 0.4886, 0.578], ["O", "2a", 0.2008, 0.647, 0.2731], ["O", "2a", 0.2885, 0.616, 0.7387], ["N", "2a", 0.1319, 0.5368, 0.7069], ["N", "2a", 0.2506, 0.0874, 0.791], ["N", "2a", 0.4749, 0.3847, 0.1658]], "relaxed_in": "r²SCAN+rVV10", "starting_structure": "a measured one from the Crystallography Open Database"}, "values": {"filled_shells": {"C 2p": {"electrons_per_atom": 2.8, "centre_eV": -5.66, "lower_mark_eV": -9.6, "upper_mark_eV": -2.1}, "H 1s": {"electrons_per_atom": 0.6, "centre_eV": -6.04, "lower_mark_eV": -10.2, "upper_mark_eV": -3.8}, "O 2p": {"electrons_per_atom": 4.5, "centre_eV": -3.85, "lower_mark_eV": -8.6, "upper_mark_eV": -1.5}, "N 2p": {"electrons_per_atom": 2.9, "centre_eV": -6.37, "lower_mark_eV": -10.2, "upper_mark_eV": -0.9}}, "shares_within_0.3_eV_of_the_valence_band_top_percent": {"N 2p": 40, "C 2p": 39, "O 2p": 11, "H 1s": 8, "the rest": 2}, "shares_within_0.3_eV_of_the_conduction_band_bottom_percent": {"O 2p": 38, "N 2p": 32, "C 2p": 26, "H 1s": 2, "the rest": 3}, "shares_of_the_highest_filled_state_percent": {"N 2p": 41, "C 2p": 40, "O 2p": 9, "H 1s": 7, "the rest": 2}, "shares_of_the_lowest_empty_state_percent": {"O 2p": 37, "N 2p": 31, "C 2p": 27, "H 1s": 2, "the rest": 3}}, "ground_state": {"method": "r²SCAN+rVV10", "program": "our DFT code", "energy_above_hull_meV_per_atom": 283, "magnetic_order": "none"}, "notes_on_the_results": {"notes": ["What a shell has below the lowest energy that is counted, as in the 2s bands of N, O and F, is left out, so its count can be short. That limit may run through a band here, so the marks and centres of H 1s and N 2p may depend on it.", "The remaining notes are on the crystal's structure and ground state.", "Its volume ends 9% smaller than in the measured structure from which it began. The calculation leaves out thermal and zero-point expansion.", "In our tests on crystals of molecules, so narrow a gap in r²SCAN+rVV10 was typically 25 to 40% narrower than HSE06's, which may itself be too narrow."]}, "run_times": {"this_property": ["Our DFT code, r²SCAN+rVV10 single point with density of states (58 atoms, 54 k-points, 420-point k-mesh for the density of states): 2.6 min on 16 vCPUs (AMD EPYC)."]}}